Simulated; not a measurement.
{"material": "amorphous SiO₂/largely crystalline HfO₂ with an oxide layer of 50% Ge and 50% Ti", "family": "dipole layers between amorphous silica and largely crystalline hafnia", "design": {"dopant": "Ge", "codopant": "Ti", "share": 50}, "added_cations_1e14_per_cm2": {"Ge": 3.63, "Ti": 3.63}, "method": "Learned potentials made this structure. NEP89 quenched the two films, and PET-MAD relaxed them, and then, with every mass set to 25 u, melted the middle of the stack at 5000 K, held it at 3200 K for 4.5 ps, cooled it to 1400 K in 9 ps and then to 100 K, and relaxed it. r²SCAN at 500 eV (PAW, Γ point, dipole correction) then relaxed it for up to 12 steps, towards 0.12 eV/Å. Atoms tagged 0 stayed where the potentials put them, and those tagged 2 moved as one body. The undoped stacks' and crystalline oxides' values were calculated beforehand in the DFT code, with the same PAW files. A threshold shift is the vacuum step of a blank, which is the same stack with a layer of HfO₂, less this stack's.", "check_against_measurements": "This method missed its check: for six elements, differences between mean shifts were 0.32 V off, where 0.25 was allowed and predicting no change gives 0.44. That supports a large change's direction, and not its size. The other quantities are unchecked. No measured shift was compared for Ge. Measured with Ti alone, in other stacks: about +0.25 V for 1 nm of its oxide (Maeng et al., Applied Physics Letters 96, 082905, 2010).", "limits": "There is no silicon channel, gate metal or fixed charge, and the layer was put at the interface by hand. The potentials have no explicit long-range electrostatics. PET-MAD's energies favour large dipoles more than r²SCAN's do, so it probably exaggerates differences between layers. The slab's free faces can set its gap. The melt's height is fixed by an assumed volume for each oxide, which the added thickness mostly repeats.", "note": "This is one small glass. Its step scatters from glass to glass by 0.6 to 1.2 V, depending on the layer, so only the mean of many is a prediction. A state's shares are as the DFT code divides it among the atoms, and another division would give other shares.", "zero_of_the_shifts": "The blank only adds HfO₂ to HfO₂, which should shift nothing, yet its vacuum step lies 0.26 ± 0.05 V from that of the stack with no layer, for an unknown cause. So the zero of these shifts is unsure by about that much, and those from the blank were mostly more negative than the measured ones. This layer's mean shift is negative from the blank and positive from the stack with no layer, so the calculation doesn't show which way it moves a threshold.", "threshold_shift_of_all_cells_V": {"mean": -0.12, "standard_error": 0.07, "cells": 124, "mean_from_the_stack_with_no_layer": 0.134}, "r2SCAN": {"vacuum_step_hafnia_less_silica_eV": -1.404, "slab_gap_eV": 3.595, "highest_filled_state_shares": {"O": 0.96, "Si": 0.0, "Hf": 0.04, "Ti": 0.0, "Ge": 0.0}, "lowest_empty_state_shares": {"O": 0.21, "Si": 0.0, "Hf": 0.05, "Ti": 0.71, "Ge": 0.03}, "threshold_shift_V": -0.599, "largest_force_left_eV_per_angstrom": 0.082, "dopants": {"Ge": {"effective_coordination_number": 4.13, "oxygen_bond_angstrom": 1.778, "share_of_its_oxygens_on_Si": 0.31, "share_of_its_oxygens_on_Hf": 0.44}, "Ti": {"effective_coordination_number": 4.38, "oxygen_bond_angstrom": 1.864, "share_of_its_oxygens_on_Si": 0.17, "share_of_its_oxygens_on_Hf": 0.72}}, "Si_O_Si_bridges": 43, "oxygens_on_one_Si": 10, "O_O_bonds": 0}, "structure_from_the_learned_potentials": {"cell_angstrom": [10.5, 10.5, 30.0], "elements": "O O Si O Si Si Si O O O O Si O O O O O O O Si O Si O Si O Si Si O O Si O Si O O O O O Si O O Si O Si Si O O Si O O O O Si Si O O O Si O Si O O O O O O O O Si O Si Si O Hf O O Hf O Hf O O Hf O Hf O O O O O Hf Hf O O Hf O O O O Hf O O Hf O O O O O O O Hf Hf O O O O Hf O Hf O Hf Hf O O Hf Hf Hf O O Hf O O Hf O Hf O O O O Hf O Hf O O O O O O Ti Ti O O Ge O O Ti O Ge O O Ti Ge O O O O O O Ge O", "tags": "011100011011011010010101011011011011110001000101111110110001100010011101221111111222212112211211212112111122122121222221122211212222211122112121111111111111111111111111", "positions_angstrom": [[1.367, 3.552, 9.383], [10.336, 5.079, 10.997], [6.888, 4.817, 10.014], [4.135, 4.43, 13.189], [2.68, 0.043, 7.588], [1.785, 3.06, 7.887], [7.221, 2.867, 6.272], [2.938, 9.239, 13.35], [9.077, 9.348, 11.338], [1.906, 1.447, 7.82], [6.764, 8.378, 11.653], [2.61, 8.096, 12.299], [5.672, 4.278, 8.975], [8.036, 0.256, 16.094], [6.571, 4.381, 13.872], [3.459, 10.0, 8.934], [3.655, 8.034, 16.72], [0.466, 3.497, 6.962], [2.461, 7.602, 8.914], [0.096, 4.921, 14.483], [6.526, 1.433, 5.871], [2.757, 5.168, 12.909], [8.234, 2.994, 7.624], [7.535, 9.632, 10.944], [9.153, 5.465, 6.894], [5.601, 4.179, 12.566], [6.221, 1.232, 12.768], [6.089, 9.77, 7.105], [6.959, 0.497, 11.549], [3.532, 0.129, 13.842], [8.081, 5.749, 9.213], [0.178, 9.366, 11.242], [8.096, 8.671, 13.938], [5.876, 3.805, 6.485], [5.778, 1.745, 16.14], [1.025, 8.146, 11.917], [5.855, 5.191, 11.282], [1.094, 4.065, 10.858], [10.291, 7.312, 8.207], [7.688, 7.738, 7.682], [4.943, 3.433, 7.796], [7.302, 1.494, 13.92], [8.811, 6.591, 8.015], [9.366, 3.856, 6.742], [3.839, 0.305, 6.44], [3.644, 8.324, 11.061], [5.399, 0.698, 6.837], [0.632, 1.688, 14.182], [8.371, 6.448, 12.327], [6.16, 6.964, 13.862], [2.901, 6.745, 13.102], [9.012, 4.998, 11.944], [7.357, 7.57, 12.949], [5.242, 8.067, 8.895], [7.98, 4.066, 11.052], [5.65, 2.613, 12.151], [3.756, 8.474, 9.466], [8.5, 3.417, 5.352], [6.584, 8.789, 8.272], [0.893, 2.764, 11.78], [9.535, 4.403, 13.371], [1.533, 9.385, 7.292], [3.312, 3.668, 7.585], [7.314, 9.8, 9.321], [5.092, 0.286, 13.475], [0.505, 9.265, 9.684], [5.182, 1.82, 8.027], [7.266, 1.602, 15.527], [0.229, 1.698, 16.876], [1.236, 1.505, 12.702], [1.046, 8.33, 8.47], [0.688, 0.22, 11.926], [8.424, 9.669, 23.113], [4.926, 0.605, 24.64], [9.08, 1.895, 18.701], [3.263, 10.238, 19.811], [6.307, 1.726, 19.121], [3.283, 3.603, 20.264], [8.327, 9.285, 20.969], [4.998, 6.78, 21.039], [10.085, 2.81, 20.571], [10.171, 5.537, 22.832], [1.419, 4.418, 23.117], [3.174, 0.281, 22.829], [3.172, 5.528, 22.822], [2.898, 2.499, 16.492], [10.174, 0.286, 22.821], [8.562, 4.203, 20.985], [9.218, 3.554, 17.403], [6.674, 7.004, 24.214], [1.422, 0.603, 24.642], [9.646, 9.904, 18.944], [4.53, 1.989, 17.622], [1.419, 3.045, 24.591], [0.125, 3.974, 15.826], [3.108, 0.087, 15.435], [4.918, 3.047, 24.595], [3.794, 5.86, 17.542], [3.171, 3.003, 22.635], [4.223, 3.923, 18.313], [6.883, 3.215, 20.393], [8.421, 5.857, 24.648], [0.16, 7.595, 18.607], [7.858, 6.862, 19.616], [1.564, 9.384, 20.882], [8.844, 8.185, 16.66], [10.172, 8.26, 22.634], [6.672, 8.258, 22.631], [6.459, 7.988, 20.542], [10.173, 7.007, 24.22], [4.923, 5.855, 24.636], [1.879, 10.2, 18.022], [10.174, 3.01, 22.634], [9.398, 5.646, 17.713], [3.174, 7.002, 24.21], [3.173, 8.254, 22.626], [10.174, 1.753, 24.215], [6.674, 0.286, 22.823], [6.674, 1.751, 24.219], [0.818, 5.693, 19.061], [8.227, 1.633, 20.98], [8.424, 0.604, 24.641], [1.423, 9.668, 23.113], [3.173, 1.752, 24.219], [10.286, 8.452, 20.39], [0.21, 3.783, 18.859], [8.422, 8.299, 24.587], [3.1, 7.238, 20.813], [4.922, 8.296, 24.584], [8.425, 3.045, 24.589], [4.922, 4.414, 23.116], [6.674, 5.533, 22.825], [8.423, 4.42, 23.119], [0.998, 8.631, 16.014], [3.497, 1.753, 19.576], [7.396, 4.234, 18.558], [1.425, 8.297, 24.586], [4.924, 9.668, 23.113], [5.071, 4.006, 20.987], [7.848, 0.356, 19.493], [1.425, 5.856, 24.643], [1.381, 4.01, 21.009], [6.668, 3.006, 22.638], [6.574, 9.279, 18.929], [1.765, 5.97, 17.302], [4.387, 10.404, 17.987], [5.253, 8.715, 17.647], [1.31, 2.463, 15.692], [1.624, 4.61, 13.947], [6.152, 8.813, 16.12], [2.484, 9.34, 16.538], [4.601, 5.418, 15.816], [1.0, 6.795, 20.794], [10.417, 7.3, 16.632], [0.863, 1.31, 20.02], [7.81, 9.09, 15.611], [2.83, 1.348, 13.024], [10.313, 6.396, 15.009], [0.31, 0.702, 18.441], [6.137, 5.637, 15.04], [3.5, 8.273, 19.218], [2.384, 4.881, 11.365], [5.638, 6.816, 18.179], [8.102, 2.865, 15.992], [7.352, 5.841, 16.284], [4.833, 9.65, 20.993], [7.514, 5.975, 18.098], [2.905, 5.565, 19.574]]}, "structure_after_r2SCAN": {"cell_angstrom": [10.5, 10.5, 30.0], "elements": "O O Si O Si Si Si O O O O Si O O O O O O O Si O Si O Si O Si Si O O Si O Si O O O O O Si O O Si O Si Si O O Si O O O O Si Si O O O Si O Si O O O O O O O O Si O Si Si O Hf O O Hf O Hf O O Hf O Hf O O O O O Hf Hf O O Hf O O O O Hf O O Hf O O O O O O O Hf Hf O O O O Hf O Hf O Hf Hf O O Hf Hf Hf O O Hf O O Hf O Hf O O O O Hf O Hf O O O O O O Ti Ti O O Ge O O Ti O Ge O O Ti Ge O O O O O O Ge O", "tags": "011100011011011010010101011011011011110001000101111110110001100010011101221111111222212112211211212112111122122121222221122211212222211122112121111111111111111111111111", "positions_angstrom": [[1.367, 3.552, 9.383], [10.334, 5.176, 10.917], [6.887, 4.856, 10.004], [4.16, 4.549, 13.115], [2.68, 0.043, 7.588], [1.785, 3.06, 7.887], [7.221, 2.867, 6.272], [3.082, 9.388, 13.357], [9.124, 9.526, 11.334], [1.906, 1.447, 7.82], [6.8, 8.538, 11.644], [2.666, 8.252, 12.33], [5.672, 4.278, 8.975], [8.249, 0.488, 15.919], [6.615, 4.539, 13.803], [3.459, 10.0, 8.934], [3.814, 8.328, 16.62], [0.466, 3.497, 6.962], [2.461, 7.602, 8.914], [0.184, 5.145, 14.411], [6.526, 1.433, 5.871], [2.809, 5.323, 12.827], [8.234, 2.994, 7.624], [7.581, 9.765, 10.925], [9.153, 5.465, 6.894], [5.636, 4.325, 12.514], [6.32, 1.421, 12.684], [6.089, 9.77, 7.105], [7.012, 0.661, 11.456], [3.657, 0.316, 13.762], [8.081, 5.749, 9.213], [0.224, 9.505, 11.236], [8.242, 8.793, 13.856], [5.876, 3.805, 6.485], [5.988, 1.992, 16.051], [1.072, 8.339, 11.998], [5.868, 5.335, 11.226], [1.117, 4.19, 10.816], [10.291, 7.312, 8.207], [7.688, 7.738, 7.682], [4.943, 3.433, 7.796], [7.439, 1.734, 13.784], [8.811, 6.591, 8.015], [9.366, 3.856, 6.742], [3.839, 0.305, 6.44], [3.659, 8.405, 11.058], [5.399, 0.698, 6.837], [0.791, 1.82, 14.146], [8.41, 6.592, 12.222], [6.238, 7.137, 13.807], [2.96, 6.883, 13.095], [9.031, 5.12, 11.902], [7.438, 7.719, 12.898], [5.242, 8.067, 8.895], [7.976, 4.145, 11.081], [5.693, 2.773, 12.065], [3.756, 8.474, 9.466], [8.5, 3.417, 5.352], [6.584, 8.789, 8.272], [0.939, 2.944, 11.803], [9.588, 4.612, 13.348], [1.533, 9.385, 7.292], [3.312, 3.668, 7.585], [7.314, 9.8, 9.321], [5.221, 0.481, 13.435], [0.505, 9.265, 9.684], [5.182, 1.82, 8.027], [7.46, 1.84, 15.394], [0.423, 1.991, 16.796], [1.332, 1.645, 12.641], [1.046, 8.33, 8.47], [0.766, 0.399, 11.808], [8.613, 9.987, 22.993], [5.115, 0.923, 24.52], [9.26, 2.189, 18.596], [3.454, 10.539, 19.707], [6.484, 2.03, 19.025], [3.471, 3.896, 20.139], [8.505, 9.596, 20.852], [5.199, 7.094, 20.924], [10.272, 3.128, 20.457], [10.36, 5.855, 22.712], [1.609, 4.736, 22.997], [3.363, 0.599, 22.708], [3.361, 5.847, 22.702], [3.072, 2.764, 16.382], [10.363, 0.604, 22.7], [8.748, 4.518, 20.858], [9.358, 3.836, 17.303], [6.863, 7.323, 24.094], [1.611, 0.921, 24.521], [9.827, 10.207, 18.839], [4.721, 2.278, 17.514], [1.608, 3.364, 24.471], [0.262, 4.23, 15.761], [3.244, 0.356, 15.352], [5.108, 3.365, 24.475], [3.949, 6.172, 17.451], [3.361, 3.321, 22.515], [4.39, 4.211, 18.216], [7.06, 3.523, 20.283], [8.61, 6.175, 24.527], [0.332, 7.88, 18.495], [8.026, 7.174, 19.477], [1.746, 9.704, 20.758], [8.954, 8.398, 16.58], [10.362, 8.578, 22.514], [6.862, 8.576, 22.51], [6.653, 8.31, 20.424], [10.363, 7.325, 24.099], [5.112, 6.174, 24.516], [2.047, 10.463, 17.93], [10.363, 3.328, 22.513], [9.563, 5.941, 17.59], [3.363, 7.32, 24.09], [3.362, 8.573, 22.506], [10.364, 2.072, 24.095], [6.864, 0.604, 22.703], [6.863, 2.07, 24.098], [0.994, 5.986, 18.963], [8.419, 1.942, 20.874], [8.613, 0.922, 24.521], [1.612, 9.987, 22.992], [3.362, 2.07, 24.099], [10.475, 8.753, 20.27], [0.371, 4.088, 18.735], [8.612, 8.617, 24.467], [3.301, 7.528, 20.706], [5.111, 8.615, 24.464], [8.614, 3.363, 24.469], [5.112, 4.732, 22.996], [6.863, 5.851, 22.705], [8.612, 4.739, 22.999], [1.132, 8.9, 15.915], [3.683, 2.044, 19.471], [7.563, 4.532, 18.445], [1.614, 8.615, 24.465], [5.114, 9.986, 22.992], [5.249, 4.307, 20.872], [8.032, 0.669, 19.392], [1.614, 6.174, 24.522], [1.559, 4.333, 20.88], [6.857, 3.325, 22.518], [6.753, 9.591, 18.802], [1.924, 6.258, 17.201], [4.558, 10.704, 17.885], [5.431, 9.02, 17.53], [1.481, 2.732, 15.586], [1.685, 4.752, 13.859], [6.303, 9.117, 15.989], [2.618, 9.606, 16.444], [4.715, 5.624, 15.745], [1.188, 7.109, 20.686], [10.564, 7.555, 16.527], [1.055, 1.634, 19.916], [7.97, 9.318, 15.496], [2.939, 1.473, 12.872], [10.476, 6.648, 14.893], [0.498, 0.998, 18.349], [6.246, 5.814, 14.969], [3.693, 8.564, 19.114], [2.388, 5.065, 11.286], [5.817, 7.122, 18.03], [8.31, 3.091, 15.865], [7.507, 6.028, 16.153], [5.031, 9.955, 20.872], [7.693, 6.279, 17.958], [3.09, 5.871, 19.463]]}, "run_times": ["melt and quench of 2 cells with the learned potential PET-MAD, 64 runs (168 atoms): 2,103 to 5,665 s each on 4 vCPUs (AMD EPYC, Intel Xeon).", "r²SCAN relaxation, 126 runs (168 atoms): 106 to 608 s each on 16 vCPUs (AMD EPYC, Intel Xeon).", "HSE06 single point, 4 runs (168 atoms): 455 to 755 s each on 16 vCPUs (AMD EPYC)."]}